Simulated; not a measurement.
{"formula": "Cs3VBr6", "space_group": "R-3c", "property": "Bader charges", "method": {"name": "r²SCAN+U+rVV10 (U = 1 eV on V), with Bader's analysis of the density", "program": "our DFT code", "known_error": "In our tests on over 100 crystals, our DFT code's and VASP's mean charges of an element differed by 0.01 e in the median, and by about 0.3 e at most, in perchlorates, where our DFT code's match a calculation with all the electrons."}, "notes": ["A Bader charge is not an oxidation state: in a salt it's usually smaller, and in an alloy it also counts how the atoms share the space.", "Our own script averages the atoms' charges, and gives any maximum of the density on a bond between two like atoms of a non-metal or metalloid to those atoms.", "The remaining notes are on the crystal's structure and ground state.", "In our tests on five chlorides and bromides, the gap in r²SCAN with a U was up to 1.5 eV too narrow.", "r²SCAN+U+rVV10 can choose the wrong magnetic order, or give one to a crystal that really has none."], "caution": "The crystal's structure or ground state is in some doubt; see the notes after the results.", "structure": {"cell": {"a": 13.136, "c": 16.149}, "sites": [["Cs", "18e", 0.356, 0, 0.25], ["V", "6b", 0, 0, 0], ["Br", "36f", 0.0137, 0.1653, 0.4068]], "relaxed_in": "r²SCAN+U+rVV10 (U = 1 eV on V)", "starting_structure": "a calculated one from the Alexandria database"}, "values": {"mean_charges_e": {"Cs": 0.85, "V": 1.66, "Br": -0.7}, "mean_basin_volumes_Å3": {"Cs": 38.3, "V": 10.4, "Br": 39.3}}, "ground_state": {"method": "r²SCAN+U+rVV10", "program": "our DFT code", "energy_above_hull_meV_per_atom": 40, "magnetic_order": "ferromagnetic", "kind_of_order_is_decided_in_this_method": false}, "notes_on_the_results": {"notes": ["The basins leave out 10% of the cell, where the density is under 0.001 electrons per bohr³.", "The remaining notes are on the crystal's structure and ground state.", "The magnetic order is undecided, since the lowest states are too close to rank with confidence. The spins lie 8.0 Å or more apart and hardly couple, so they would be paramagnetic at all but the lowest temperatures."]}, "run_times": {"this_property": ["Our DFT code, r²SCAN+U+rVV10 single point with Bader charges (20 atoms, 4×4×4 k-mesh, spin-polarised): 28 s on 16 vCPUs (AMD EPYC)."]}}